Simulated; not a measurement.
{"formula": "SrRhPtGe2", "space_group": "I-4m2", "property": "orbital make-up of the electronic states", "method": {"name": "r²SCAN, with Löwdin's projections of the states", "program": "our DFT code", "known_error": "In our tests on 61 crystals, our DFT code and VASP agreed within 0.05 eV on a centre and 1 point on a share nine times in ten, but another choice of orbitals often changes a share by 10 to 60% of itself, and typically moves a centre by 0.1 eV, or by 0.3 for an early metal's d and 0.7 for a metal's p."}, "notes": ["Our DFT code projects the states on free atoms' orbitals, made orthogonal by Löwdin's method, and our own script averages over energy, so counts and shares are approximate.", "A shell's centre is the mean energy of the middle 80% of its filled states, over all its element's atoms, and its marks are the means around their 10% and 90% points. Its count includes its share of the bonds, so a formally empty shell has one too.", "Energies are from the Fermi level, and states are counted down to −12 eV, or −17 for Ge 4s and Ge 4p. A shell may have gaps between its marks, so its centre is a mean and needn't be a level. Weight in a distant band can pull a mark far out, and the centre too.", "Densities of states are of both spins, and are converged to about 5%, except beside narrow peaks and in dips. Those at the Fermi level are averaged over about 0.1 eV, so beside a steep edge they take in its tail.", "The rest of the states lies in shells that aren't named, such as most elements' outer s, or in no orbital, as between the atoms. Most metals' empty p shells aren't projected on, so their neighbours' counts and shares take in part of that weight.", "The empty d shell of Sr is projected on for the shares, and not for the counts.", "The d shell of Sr is wide enough to take in part of the neighbours' states, so its weight at the Fermi level can be too high.", "These states are calculated without spin–orbit coupling, which would split Pt 5d."], "caution": "The crystal's structure or ground state is in some doubt; see the notes after the results.", "structure": {"cell": {"a": 4.218, "c": 10.843}, "sites": [["Sr", "2a", 0, 0, 0], ["Rh", "2c", 0, 0.5, 0.25], ["Pt", "2d", 0, 0.5, 0.75], ["Ge", "4e", 0, 0, 0.3725]], "relaxed_in": "r²SCAN", "starting_structure": "a calculated one from the Alexandria database"}, "values": {"filled_shells": {"Rh 4d": {"electrons_per_atom": 8.5, "centre_eV": -2.95, "lower_mark_eV": -5.1, "upper_mark_eV": -1.3}, "Pt 5d": {"electrons_per_atom": 9.0, "centre_eV": -4.23, "lower_mark_eV": -5.9, "upper_mark_eV": -2.3}, "Ge 4s": {"electrons_per_atom": 1.5, "centre_eV": -9.3, "lower_mark_eV": -10.8, "upper_mark_eV": -3.0}, "Ge 4p": {"electrons_per_atom": 3.0, "centre_eV": -3.79, "lower_mark_eV": -6.3, "upper_mark_eV": -0.9}}, "states_at_the_fermi_level_per_eV_per_atom": 0.69, "mean_states_per_eV_per_atom_in_ranges_from_the_fermi_level": {"−1.5 to 0 eV": 0.39, "−0.3 to 0 eV": 0.47, "0 to 0.3 eV": 0.73, "0 to 1.5 eV": 0.5}, "shares_at_the_fermi_level_percent": {"Rh 4d": 35, "Ge 4p": 26, "Pt 5d": 17, "Sr 4d": 12, "Ge 4s": 2, "the rest": 8}, "states_at_the_fermi_level_per_eV_per_atom_of_its_element": {"Sr 4d": 0.42, "Rh 4d": 1.21, "Pt 5d": 0.59, "Ge 4s": 0.034, "Ge 4p": 0.45}}, "ground_state": {"method": "r²SCAN", "program": "our DFT code", "energy_above_hull_meV_per_atom": 52, "magnetic_order": "none"}, "notes_on_the_results": {"notes": ["Within 1.5 eV of the Fermi level the density of states, per eV and atom and averaged over about 0.1 eV, is highest (0.75) at +0.15 eV. It stays above half of that from −0.23 to +0.97 eV. Within 1.5 eV of the Fermi level it is lowest (0.26) at −0.65 eV.", "The remaining notes are on the crystal's structure and ground state.", "Another structure of this formula, one built by analogy with a form of SrRhPtSn₂, in space group P4/nmm, lies 46 meV per atom below the crystal."]}, "run_times": {"this_property": ["Our DFT code, r²SCAN single point with density of states, 2 runs (5 atoms, 9×9×9 k-mesh, 17×17×17 k-mesh for the density of states): 69 s to 3.2 min each on 4 vCPUs (Intel Xeon).", "Of these, the runs added for the analysis of the shells (methods run: r²SCAN) used 13 vCPU-minutes.", "Of these, the runs added for the analysis of the Fermi level (methods run: r²SCAN) used 4.6 vCPU-minutes.", "A calculation may also rest on runs that weren't added for it."]}}